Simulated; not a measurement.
{"material": "amorphous SiO₂/largely crystalline HfO₂ with an oxide layer of 75% Tb and 25% Pr", "family": "dipole layers between amorphous silica and largely crystalline hafnia", "design": {"dopant": "Pr", "codopant": "Tb", "share": 75}, "added_cations_1e14_per_cm2": {"Pr": 1.81, "Tb": 5.44}, "method": "Learned potentials made this structure. NEP89 quenched the two films, and PET-MAD relaxed them, and then, with every mass set to 25 u, melted the middle of the stack at 5000 K, held it at 3200 K for 4.5 ps, cooled it to 1400 K in 9 ps and then to 100 K, and relaxed it. r²SCAN in our DFT code at 500 eV (PAW, Γ point, dipole correction) then relaxed it for up to 12 steps, towards 0.12 eV/Å. Atoms tagged 0 stayed where the potentials put them, and those tagged 2 moved as one body. The undoped stacks' and crystalline oxides' values were calculated beforehand in our DFT code, with the same PAW files. A threshold shift is the vacuum step of a blank, which is the same stack with a layer of HfO₂, less this stack's. The learned potential is poor for open 4f shells, so it melted La in place of Pr, and only the DFT relaxation tells the two apart. There Pr is trivalent, with its 4f electrons held in the core, so their levels are left out of the gap. The learned potential is poor for open 4f shells, so it melted Y in place of Tb, and only the DFT relaxation tells the two apart. There Tb is trivalent, with its 4f electrons held in the core, so their levels are left out of the gap.", "check_against_measurements": "This method missed its check: for six elements, differences between mean shifts were 0.32 V off, where 0.25 was allowed and predicting no change gives 0.44. That supports a large change's direction, and not its size. The other quantities are unchecked. No measured shift was compared for Pr. No measured shift was compared for Tb.", "limits": "There is no silicon channel, gate metal or fixed charge, and the layer was put at the interface by hand. The potentials have no explicit long-range electrostatics. PET-MAD's energies favour large dipoles more than r²SCAN's do, so it probably exaggerates differences between layers. The slab's free faces can set its gap. The melt's height is fixed by an assumed volume for each oxide, which the added thickness mostly repeats.", "note": "This is one small glass. Its step scatters from glass to glass by 0.6 to 1.2 V, depending on the layer, so only the mean of many is a prediction. A state's shares are as our DFT code divides it among the atoms, and another division would give other shares.", "caution": "Some of these results are doubtful; see the notes after them.", "zero_of_the_shifts": "The blank only adds HfO₂ to HfO₂, which should shift nothing, yet its vacuum step lies 0.26 ± 0.05 V from that of the stack with no layer, for an unknown cause. So the zero of these shifts is unsure by about that much, and those from the blank were mostly more negative than the measured ones.", "threshold_shift_of_all_cells_V": {"mean": -0.464, "standard_error": 0.074, "cells": 128, "mean_from_the_stack_with_no_layer": -0.199}, "r2SCAN": {"vacuum_step_hafnia_less_silica_eV": -1.591, "slab_gap_eV": 4.147, "highest_filled_state_shares": {"O": 0.95, "Si": 0.01, "Hf": 0.0, "Tb": 0.01, "Pr": 0.02}, "lowest_empty_state_shares": {"O": 0.4, "Si": 0.0, "Hf": 0.6, "Tb": 0.0, "Pr": 0.0}, "threshold_shift_V": 0.032, "largest_force_left_eV_per_angstrom": 0.06, "dopants": {"Pr": {"effective_coordination_number": 4.33, "oxygen_bond_angstrom": 2.331, "share_of_its_oxygens_on_Si": 0.86, "share_of_its_oxygens_on_Hf": 0.14}, "Tb": {"effective_coordination_number": 4.9, "oxygen_bond_angstrom": 2.256, "share_of_its_oxygens_on_Si": 0.31, "share_of_its_oxygens_on_Hf": 0.65}}, "Si_O_Si_bridges": 42, "oxygens_on_one_Si": 12, "O_O_bonds": 0}, "structure_from_the_learned_potentials": {"cell_angstrom": [10.5, 10.5, 29.0], "elements": "O O Si O O O O Si Si O O Si O O O Si O O Si Si Si O O Si O O O Si O O Si Si O O O O O Si Si O O O Si Si O O Si O O Si O O O O O O O O O Si O Si Si O O O O Si Si O O Si O Hf O Hf O Hf Hf O O Hf Hf O O O O Hf O O O O O O O Hf O Hf O Hf O Hf O O Hf O O Hf O O O Hf O Hf O O O O O Hf O O O Hf O O O O Hf Hf O Hf Hf Hf O O O Hf O O O O O Hf Tb O Tb O O Tb Pr O O O Tb O Tb O O O Pr O Tb O", "tags": "01110100010100111001001000001100110001001010111011101010000110101111011111221112112122221122211211111212211122222222111112111212122112122221122211111111111111111111", "positions_angstrom": [[2.293, 9.936, 7.05], [8.047, 0.513, 9.565], [9.253, 9.671, 12.395], [9.342, 8.463, 11.313], [10.026, 10.475, 7.256], [1.407, 5.914, 15.001], [7.614, 9.796, 5.947], [3.198, 8.731, 6.456], [0.568, 2.601, 8.523], [7.152, 7.098, 16.435], [9.346, 1.275, 5.159], [5.025, 9.169, 10.801], [1.461, 1.271, 8.531], [9.196, 4.045, 5.29], [9.544, 5.219, 14.05], [6.508, 6.577, 9.587], [5.786, 7.965, 10.085], [6.15, 9.936, 8.102], [1.002, 10.329, 7.95], [0.648, 4.965, 13.914], [3.392, 6.002, 7.332], [3.493, 7.612, 7.609], [7.791, 2.477, 11.3], [0.441, 7.893, 5.656], [5.853, 1.203, 6.141], [0.282, 7.858, 7.297], [1.754, 5.787, 7.399], [6.083, 5.442, 6.598], [8.071, 7.022, 9.543], [5.595, 0.187, 10.51], [0.398, 6.431, 8.108], [9.341, 2.633, 6.079], [6.087, 5.425, 10.598], [3.594, 3.271, 10.587], [2.081, 8.043, 5.384], [0.166, 2.857, 6.981], [4.703, 9.292, 5.974], [2.943, 4.361, 9.61], [6.062, 10.117, 6.486], [10.09, 9.16, 5.074], [7.751, 9.902, 13.091], [6.029, 2.026, 8.601], [6.153, 9.958, 13.559], [9.2, 10.286, 5.85], [1.064, 9.447, 9.371], [1.467, 3.795, 9.156], [1.966, 9.311, 10.747], [9.614, 5.577, 7.512], [1.288, 5.364, 12.465], [8.315, 5.695, 13.085], [9.896, 2.372, 9.637], [6.267, 6.156, 8.041], [5.679, 0.9, 13.985], [4.55, 5.86, 6.131], [3.657, 6.59, 12.754], [10.116, 6.56, 5.144], [7.469, 5.895, 5.824], [5.995, 3.833, 6.602], [8.076, 2.392, 7.059], [6.484, 0.562, 9.212], [3.52, 9.111, 10.295], [9.087, 5.544, 5.935], [8.839, 1.543, 10.569], [3.85, 4.76, 8.302], [1.656, 7.91, 11.595], [5.283, 9.067, 12.437], [2.728, 5.786, 10.368], [2.372, 6.445, 11.809], [6.465, 2.39, 7.084], [9.014, 5.804, 11.621], [0.129, 6.646, 9.68], [9.291, 7.014, 10.571], [6.441, 4.579, 20.344], [8.107, 0.514, 19.854], [4.69, 0.507, 21.916], [8.182, 1.768, 23.495], [1.178, 9.983, 18.198], [1.308, 5.751, 19.759], [3.013, 3.15, 18.328], [6.428, 2.92, 23.924], [8.232, 9.985, 18.031], [9.917, 8.762, 18.399], [9.928, 4.354, 22.393], [9.592, 1.78, 19.376], [4.689, 5.756, 21.91], [9.935, 0.478, 23.869], [1.178, 0.512, 21.912], [4.684, 7.016, 23.492], [9.583, 2.119, 16.132], [1.769, 0.59, 15.206], [9.938, 8.169, 23.922], [8.185, 8.484, 22.109], [4.687, 8.483, 22.104], [6.4, 9.744, 20.227], [2.93, 1.784, 19.882], [4.683, 1.769, 23.495], [4.436, 4.76, 17.96], [4.688, 5.573, 19.841], [3.99, 2.905, 13.384], [6.242, 5.363, 16.925], [4.55, 9.53, 18.227], [1.18, 1.769, 23.494], [2.641, 7.736, 16.699], [1.179, 3.236, 22.102], [1.181, 7.02, 23.489], [2.916, 9.815, 20.251], [0.864, 7.529, 19.074], [2.837, 5.697, 16.357], [6.438, 0.478, 23.867], [4.682, 3.23, 22.1], [2.931, 5.727, 23.854], [9.935, 9.606, 22.396], [8.178, 5.762, 21.912], [2.93, 4.35, 22.39], [8.179, 3.235, 22.104], [1.173, 5.76, 21.909], [6.41, 3.463, 16.202], [2.943, 4.428, 20.22], [7.975, 4.697, 17.978], [0.992, 2.239, 15.908], [1.75, 5.023, 17.964], [2.932, 8.166, 23.92], [4.342, 1.763, 17.744], [4.685, 0.639, 19.512], [9.974, 4.908, 20.164], [6.433, 5.727, 23.868], [3.258, 6.974, 19.655], [6.432, 8.168, 23.926], [2.732, 8.617, 18.62], [6.438, 9.602, 22.398], [8.19, 0.511, 21.913], [1.01, 0.91, 19.645], [8.119, 5.647, 19.721], [6.431, 4.353, 22.394], [6.615, 1.628, 19.153], [9.93, 2.92, 23.922], [2.932, 0.477, 23.862], [8.184, 7.016, 23.496], [2.931, 2.918, 23.92], [6.092, 6.536, 18.785], [9.958, 9.856, 20.229], [1.184, 8.486, 22.098], [9.928, 5.728, 23.864], [2.935, 9.602, 22.395], [8.304, 8.48, 15.095], [0.916, 3.375, 14.138], [8.063, 2.601, 17.481], [6.104, 8.908, 14.803], [4.72, 5.861, 15.563], [6.546, 8.541, 18.206], [2.217, 2.241, 12.276], [8.515, 7.497, 19.135], [1.286, 2.18, 17.967], [9.63, 0.576, 11.659], [1.273, 8.999, 15.183], [10.099, 9.248, 13.726], [5.532, 6.853, 13.728], [2.812, 3.471, 16.178], [7.832, 7.186, 13.5], [10.098, 8.492, 16.412], [5.794, 3.449, 11.703], [6.903, 4.923, 13.297], [4.702, 2.329, 15.369], [1.922, 0.063, 11.747]]}, "structure_after_r2SCAN": {"cell_angstrom": [10.5, 10.5, 29.0], "elements": "O O Si O O O O Si Si O O Si O O O Si O O Si Si Si O O Si O O O Si O O Si Si O O O O O Si Si O O O Si Si O O Si O O Si O O O O O O O O O Si O Si Si O O O O Si Si O O Si O Hf O Hf O Hf Hf O O Hf Hf O O O O Hf O O O O O O O Hf O Hf O Hf O Hf O O Hf O O Hf O O O Hf O Hf O O O O O Hf O O O Hf O O O O Hf Hf O Hf Hf Hf O O O Hf O O O O O Hf Tb O Tb O O Tb Pr O O O Tb O Tb O O O Pr O Tb O", "tags": "01110100010100111001001000001100110001001010111011101010000110101111011111221112112122221122211211111212211122222222111112111212122112122221122211111111111111111111", "positions_angstrom": [[2.293, 9.936, 7.05], [8.039, 0.511, 9.545], [9.296, 9.682, 12.237], [9.371, 8.465, 11.181], [10.026, 10.475, 7.256], [1.411, 5.792, 14.833], [7.614, 9.796, 5.947], [3.198, 8.731, 6.456], [0.568, 2.601, 8.523], [7.214, 6.947, 16.066], [9.346, 1.275, 5.159], [5.031, 9.158, 10.757], [1.461, 1.271, 8.531], [9.196, 4.045, 5.29], [9.546, 5.135, 13.93], [6.522, 6.594, 9.574], [5.84, 8.01, 10.024], [6.15, 9.936, 8.102], [1.002, 10.329, 7.95], [0.638, 4.875, 13.748], [3.392, 6.002, 7.332], [3.493, 7.612, 7.609], [7.792, 2.48, 11.27], [0.441, 7.893, 5.656], [5.853, 1.203, 6.141], [0.282, 7.858, 7.297], [1.754, 5.787, 7.399], [6.083, 5.442, 6.598], [8.089, 7.004, 9.482], [5.575, 0.19, 10.495], [0.398, 6.431, 8.108], [9.341, 2.633, 6.079], [6.073, 5.504, 10.638], [3.621, 3.253, 10.521], [2.081, 8.043, 5.384], [0.166, 2.857, 6.981], [4.703, 9.292, 5.974], [2.945, 4.366, 9.592], [6.062, 10.117, 6.486], [10.09, 9.16, 5.074], [7.793, 9.874, 12.923], [6.029, 2.026, 8.601], [6.221, 9.944, 13.441], [9.2, 10.286, 5.85], [1.076, 9.445, 9.366], [1.466, 3.79, 9.175], [1.986, 9.283, 10.725], [9.614, 5.577, 7.512], [1.273, 5.312, 12.314], [8.335, 5.65, 12.963], [9.869, 2.409, 9.596], [6.267, 6.156, 8.041], [5.754, 0.902, 13.769], [4.55, 5.86, 6.131], [3.597, 6.615, 12.786], [10.116, 6.56, 5.144], [7.469, 5.895, 5.824], [5.995, 3.833, 6.602], [8.076, 2.392, 7.059], [6.476, 0.562, 9.204], [3.528, 9.051, 10.258], [9.087, 5.544, 5.935], [8.83, 1.564, 10.519], [3.85, 4.76, 8.302], [1.647, 7.897, 11.588], [5.295, 9.023, 12.39], [2.79, 5.802, 10.34], [2.372, 6.433, 11.772], [6.465, 2.39, 7.084], [9.049, 5.744, 11.51], [0.173, 6.634, 9.672], [9.306, 6.991, 10.504], [6.538, 4.505, 20.019], [8.198, 0.36, 19.521], [4.786, 0.417, 21.588], [8.278, 1.679, 23.166], [1.283, 9.903, 17.891], [1.401, 5.682, 19.454], [3.078, 3.059, 18.086], [6.524, 2.83, 23.595], [8.34, 9.871, 17.646], [10.033, 8.661, 18.052], [10.024, 4.264, 22.064], [9.667, 1.663, 19.093], [4.786, 5.667, 21.582], [10.031, 0.388, 23.541], [1.275, 0.422, 21.583], [4.78, 6.926, 23.164], [9.687, 1.884, 15.856], [1.942, 0.514, 14.935], [10.034, 8.079, 23.594], [8.282, 8.395, 21.78], [4.783, 8.394, 21.775], [6.494, 9.621, 19.895], [3.012, 1.689, 19.621], [4.779, 1.679, 23.167], [4.538, 4.619, 17.683], [4.785, 5.499, 19.514], [4.053, 2.918, 13.234], [6.345, 5.22, 16.632], [4.623, 9.453, 17.91], [1.276, 1.679, 23.165], [2.78, 7.634, 16.388], [1.275, 3.146, 21.774], [1.277, 6.93, 23.16], [3.013, 9.713, 19.934], [0.964, 7.446, 18.759], [2.912, 5.579, 16.087], [6.535, 0.388, 23.538], [4.778, 3.141, 21.772], [3.028, 5.637, 23.526], [10.031, 9.516, 22.067], [8.274, 5.672, 21.583], [3.027, 4.26, 22.061], [8.276, 3.145, 21.776], [1.27, 5.67, 21.58], [6.524, 3.326, 15.952], [3.04, 4.345, 19.917], [8.106, 4.603, 17.669], [1.081, 2.098, 15.667], [1.836, 4.918, 17.692], [3.028, 8.077, 23.592], [4.416, 1.674, 17.496], [4.766, 0.53, 19.216], [10.068, 4.841, 19.845], [6.529, 5.637, 23.54], [3.353, 6.891, 19.334], [6.528, 8.078, 23.597], [2.82, 8.524, 18.286], [6.534, 9.512, 22.069], [8.286, 0.421, 21.585], [1.101, 0.798, 19.352], [8.218, 5.574, 19.387], [6.527, 4.264, 22.066], [6.719, 1.498, 18.84], [10.026, 2.831, 23.594], [3.028, 0.388, 23.534], [8.28, 6.927, 23.168], [3.027, 2.828, 23.592], [6.189, 6.45, 18.45], [10.049, 9.737, 19.903], [1.28, 8.396, 21.77], [10.025, 5.638, 23.536], [3.031, 9.512, 22.067], [8.442, 8.467, 14.899], [0.924, 3.28, 13.917], [8.178, 2.477, 17.208], [6.206, 8.956, 14.737], [4.793, 5.703, 15.325], [6.605, 8.455, 17.775], [2.243, 2.228, 12.145], [8.604, 7.409, 18.756], [1.353, 2.093, 17.712], [9.686, 0.601, 11.552], [1.462, 8.903, 14.786], [10.162, 9.264, 13.541], [5.603, 6.839, 13.611], [2.856, 3.374, 15.929], [7.898, 7.172, 13.302], [10.306, 8.357, 16.098], [5.794, 3.452, 11.653], [6.921, 4.901, 13.223], [4.759, 2.254, 15.19], [1.975, 0.004, 11.756]]}, "notes_on_the_results": {"known_limit": "Where our DFT code holds a lanthanide's 4f shell in the core, it uses pslibrary's PAW files with an added f projector. That projector was set by agreement with VASP, so a repeat in VASP isn't wholly independent. "}, "run_times": ["melt and quench of 2 cells with the learned potential PET-MAD, 64 runs (164 atoms): 2,642 to 5,636 s each on 4 vCPUs (AMD EPYC, Intel Xeon).", "r²SCAN relaxation in our DFT code, 128 runs (164 atoms): 145 to 1,518 s each on 16 vCPUs (AMD EPYC, Intel Xeon).", "HSE06 single point in our DFT code, 4 runs (164 atoms): 459 to 726 s each on 16 vCPUs (AMD EPYC)."]}